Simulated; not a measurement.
{"formula": "C10H10AuClN2S2", "space_group": "C2/c", "property": "electric field gradients and quadrupole couplings", "method": {"name": "r²SCAN+rVV10", "program": "dft", "known_error": "These runs use's own PAW data, which differ from the ground state's."}, "notes": ["The gradients are for atoms at rest. Vzz is the tensor's principal value of largest size. A coupling is the size of eQVzz/h, for the isotope's tabulated quadrupole moment Q (Stone, IAEA, INDC(NDS)-0833, 2021). A site's number counts its element's sites in the structure's order.", "Spin–orbit coupling is left out, which can move the gradients at and beside Au. In our tests it moved some heavy elements' by next to nothing, and Bi's in Bi₂Se₃ by over half.", "Our tests had no ²H, and no ¹⁴N in a molecule. Where water or a CH₃, NH₃ or NH₄ group turns, a measured coupling is an average, and can be far smaller.", "The remaining notes are on the crystal's structure and ground state.", "In a crystal of molecules, the gap in r²SCAN+rVV10 was typically 35 to 45% narrower than by G₀W₀ in our tests."], "caution": "Some of these results are doubtful; see the notes after them.", "values": {"sites": {"N": {"Vzz_1e21_V_per_m2": 2.63, "asymmetry": 0.4, "isotope": "14N", "quadrupole_coupling_size_MHz": 1.3, "highest_NQR_line_MHz": 1.1}, "H1": {"Vzz_1e21_V_per_m2": 2.74, "asymmetry": 0.09, "isotope": "2H", "quadrupole_coupling_size_MHz": 0.189, "highest_NQR_line_MHz": 0.146}, "H2": {"Vzz_1e21_V_per_m2": 2.24, "asymmetry": 0.21, "isotope": "2H", "quadrupole_coupling_size_MHz": 0.155, "highest_NQR_line_MHz": 0.124}, "H3": {"Vzz_1e21_V_per_m2": 2.62, "asymmetry": 0.09, "isotope": "2H", "quadrupole_coupling_size_MHz": 0.181, "highest_NQR_line_MHz": 0.139}, "H4": {"Vzz_1e21_V_per_m2": 2.67, "asymmetry": 0.06, "isotope": "2H", "quadrupole_coupling_size_MHz": 0.184, "highest_NQR_line_MHz": 0.141}, "H5": {"Vzz_1e21_V_per_m2": 2.69, "asymmetry": 0.09, "isotope": "2H", "quadrupole_coupling_size_MHz": 0.186, "highest_NQR_line_MHz": 0.143}, "Au": {"Vzz_1e21_V_per_m2": -63.1, "asymmetry": 0.39, "Vzz_axis": "towards a neighbouring S", "isotope": "197Au", "quadrupole_coupling_size_MHz": 834, "highest_NQR_line_MHz": 428}, "C1": {"Vzz_1e21_V_per_m2": 3.48, "asymmetry": 0.65}, "C2": {"Vzz_1e21_V_per_m2": 2.62, "asymmetry": 0.29}, "C3": {"Vzz_1e21_V_per_m2": 2.65, "asymmetry": 0.28}, "C4": {"Vzz_1e21_V_per_m2": -3.1, "asymmetry": 0.89}, "C5": {"Vzz_1e21_V_per_m2": -3.36, "asymmetry": 0.89}, "S": {"Vzz_1e21_V_per_m2": 17.2, "asymmetry": 0.28, "isotope": "33S", "quadrupole_coupling_size_MHz": 28.9, "highest_NQR_line_MHz": 14.6}, "Cl": {"Vzz_1e21_V_per_m2": 2.32, "asymmetry": 0.81, "isotope": "35Cl", "quadrupole_coupling_size_MHz": 4.58, "highest_NQR_line_MHz": 2.52}}}, "structure": {"cell": {"a": 10.021, "b": 10.643, "c": 11.61, "beta": 97.54}, "sites": [["N", "8f", 0.2135, 0.0669, 0.3977], ["H", "8f", 0.013, 0.3161, 0.8586], ["H", "8f", 0.1303, 0.0251, 0.3487], ["H", "8f", 0.1317, 0.0435, 0.5517], ["H", "8f", 0.1651, 0.3726, 0.3267], ["H", "8f", 0.1977, 0.4053, 0.7507], ["Au", "4c", 0.25, 0.25, 0], ["C", "8f", 0.0564, 0.3397, 0.4738], ["C", "8f", 0.0673, 0.3499, 0.5958], ["C", "8f", 0.1676, 0.3799, 0.4201], ["C", "8f", 0.1829, 0.3966, 0.6569], ["C", "8f", 0.2198, 0.0737, 0.514], ["S", "8f", 0.081, 0.2774, 0.1121], ["Cl", "4e", 0, 0.9157, 0.25]], "relaxed_in": "r²SCAN+rVV10", "starting_structure": "a measured one from the Crystallography Open Database"}, "ground_state": {"method": "r²SCAN+rVV10", "program": "dft", "energy_above_hull_meV_per_atom": 188, "magnetic_order": "none"}, "notes_on_the_results": {"notes": ["By Löwdin's projections in the DFT code, Au's d orbitals hold 9.67 electrons, and dxy + dx²−y² − (dxz + dyz)/2 − dz² is +0.26, with z along the axis of Vzz. These counts move charge from anions to cations, so they compare only between sites with like neighbours, and to about 0.03 electron. A positive imbalance makes Vzz more positive, but uneven p orbitals, which aren't counted, often outweigh it.", "The gradient at Au is less sure than the known error says. Those of linear gold(I) were 11 to 38% too small, and those of square-planar gold(III) up to 1.9 mm/s off, most of all where the measured one is near zero.", "Where the asymmetry is near 1, Vzz's sign and axis say little."]}, "run_times": {"this_property": ["r²SCAN+rVV10 single point with electric field gradients (52 atoms, 72 k-points): 65 s on 4 vCPUs (Intel Xeon).", "r²SCAN+rVV10 single point (52 atoms, 72 k-points): 23 s on 16 vCPUs (AMD EPYC).", "Together these used 10 vCPU-minutes."]}}